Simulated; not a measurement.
{"formula": "La2Au4GaGe3", "space_group": "P-4m2", "property": "electric field gradients and quadrupole couplings", "method": {"name": "r²SCAN", "program": "dft", "known_error": "These runs use's own PAW data, which differ from the ground state's."}, "notes": ["The gradients are for atoms at rest. Vzz is the tensor's principal value of largest size. A coupling is the size of eQVzz/h, for the isotope's tabulated quadrupole moment Q (Stone, IAEA, INDC(NDS)-0833, 2021). A site's number counts its element's sites in the structure's order.", "Spin–orbit coupling is left out, which can move the gradients at and beside Au. In our tests it moved some heavy elements' by next to nothing, and Bi's in Bi₂Se₃ by over half."], "caution": "Some of these results are doubtful; see the notes after them.", "values": {"sites": {"La": {"Vzz_1e21_V_per_m2": 4.32, "asymmetry": 0.66, "isotope": "139La", "quadrupole_coupling_size_MHz": 21.5, "highest_NQR_line_MHz": 4.4}, "Au1": {"Vzz_1e21_V_per_m2": -13.0, "asymmetry": 0.0, "Vzz_axis": "along c", "isotope": "197Au", "quadrupole_coupling_size_MHz": 172, "highest_NQR_line_MHz": 86.0}, "Au2": {"Vzz_1e21_V_per_m2": -12.3, "asymmetry": 0.0, "Vzz_axis": "along c", "isotope": "197Au", "quadrupole_coupling_size_MHz": 162, "highest_NQR_line_MHz": 81.2}, "Au3": {"Vzz_1e21_V_per_m2": 2.31, "asymmetry": 0.56, "Vzz_axis": "at right angles to c", "isotope": "197Au", "quadrupole_coupling_size_MHz": 30.6, "highest_NQR_line_MHz": 16.1}, "Ga": {"Vzz_1e21_V_per_m2": -6.43, "asymmetry": 0.0, "isotope": "69Ga", "quadrupole_coupling_size_MHz": 26.6, "highest_NQR_line_MHz": 13.3}, "Ge1": {"Vzz_1e21_V_per_m2": -7.0, "asymmetry": 0.0, "isotope": "73Ge", "quadrupole_coupling_size_MHz": 33.2, "highest_NQR_line_MHz": 5.53}, "Ge2": {"Vzz_1e21_V_per_m2": 1.92, "asymmetry": 0.46, "isotope": "73Ge", "quadrupole_coupling_size_MHz": 9.08, "highest_NQR_line_MHz": 1.49}}}, "structure": {"cell": {"a": 4.446, "c": 10.588}, "sites": [["La", "2g", 0, 0.5, 0.2456], ["Au", "1a", 0, 0, 0], ["Au", "1b", 0.5, 0.5, 0], ["Au", "2g", 0, 0.5, 0.6284], ["Ga", "1c", 0.5, 0.5, 0.5], ["Ge", "1d", 0, 0, 0.5], ["Ge", "2g", 0, 0.5, 0.8659]], "relaxed_in": "r²SCAN", "starting_structure": "a calculated one from the Alexandria database"}, "ground_state": {"method": "r²SCAN", "program": "dft", "energy_above_hull_meV_per_atom": 0, "magnetic_order": "none"}, "notes_on_the_results": {"notes": ["At Au3, a coarser mesh of k-points changes the gradient by 9%.", "By Löwdin's projections in the DFT code, Au1's d orbitals hold 9.59 electrons, and dxy + dx²−y² − (dxz + dyz)/2 − dz² is +0.04, with z along the axis of Vzz; Au2's d orbitals hold 9.59 electrons, and dxy + dx²−y² − (dxz + dyz)/2 − dz² is +0.03, with z along the axis of Vzz; Au3's d orbitals hold 9.51 electrons, and dxy + dx²−y² − (dxz + dyz)/2 − dz² is 0.00, with z along the axis of Vzz. These counts move charge from anions to cations, so they compare only between sites with like neighbours, and to about 0.03 electron. A positive imbalance makes Vzz more positive, but uneven p orbitals, which aren't counted, often outweigh it.", "The gradient at Au1, Au2 and Au3 is less sure than the known error says. Those of linear gold(I) were 11 to 38% too small, and those of square-planar gold(III) up to 1.9 mm/s off, most of all where the measured one is near zero.", "At La, Ga, Ge1 and Ge2, a coarser mesh of k-points may change the gradient by up to a quarter, or by 0.04 × 10²¹ V/m² where it is small."]}, "run_times": {"this_property": ["r²SCAN single point with electric field gradients (10 atoms, 1,960 k-points): 3.5 min on 4 vCPUs (Intel Xeon).", "r²SCAN single point with electric field gradients on a coarser k-mesh as a check (10 atoms, 864 k-points): 2.3 min on 4 vCPUs (Intel Xeon).", "r²SCAN single point (10 atoms, 432 k-points): 43 s on 4 vCPUs (AMD EPYC).", "Together these used 26 vCPU-minutes."]}}